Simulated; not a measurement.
{"formula": "AgTcO4F", "space_group": "P-1", "property": "magnetic ground state among collinear orders", "method": {"name": "r²SCAN+rVV10", "program": "dft", "known_error": "On insulators without a U in our tests, it told rightly whether a magnet has a net moment or is an antiferromagnet in 124 of 135, missed measured ordered moments by 0.4 μB on average, and gave an order to 9 of 22 that really have none. Its competing phases and elements may have used any of our builds. Put on one zero, their energies agreed within 0.13 meV per atom in nine of ten, but about one magnetic run in fifty ended in another state."}, "notes": ["The moments are spins alone, and a site's is that within a sphere whose radius is about 0.4 of its atom's shortest bond.", "A label such as O2 counts that element's sites, in the structure's order.", "Without a U, the gap in r²SCAN+rVV10 of a compound with moments on an open d shell can be several times too narrow."], "caution": "Some of these results are doubtful; see the notes after them.", "values": {"magnetic_order": "antiferromagnetic", "kind_of_order_is_decided_in_this_method": true, "net_moment_μB_per_formula_unit": 0.0, "site_moments_μB": {"Ag": [0.45, -0.45], "O2": [0.03, -0.03], "O1": [0.08, -0.08], "O4": [0.07, -0.07], "F": [0.12, -0.12]}, "list_of_orders": [{"order": "the ground state's order (spins opposed in all of the Ag–Ag pairs at 3.28 Å, none at 3.82 Å and all at 5.11 Å)", "energy_meV_per_magnetic_atom": -15.0}, {"order": "spins opposed in none of the Ag–Ag pairs at 3.28 Å, all at 3.82 Å and none at 5.11 Å", "energy_meV_per_magnetic_atom": -14.9}, {"order": "spins opposed in none of the Ag–Ag pairs at 3.28 Å, none at 3.82 Å and all at 5.11 Å", "energy_meV_per_magnetic_atom": -11.8}, {"order": "spins opposed in all of the Ag–Ag pairs at 3.28 Å, all at 3.82 Å and all at 5.11 Å", "energy_meV_per_magnetic_atom": -11.6}, {"order": "parallel spins", "energy_meV_per_magnetic_atom": 0}]}, "structure": {"cell": {"a": 5.218, "b": 5.578, "c": 6.849, "alpha": 75.26, "beta": 78.33, "gamma": 77.82}, "sites": [["Ag", "2i", 0.2338, 0.1202, 0.3274], ["Tc", "2i", 0.2893, 0.3721, 0.782], ["O", "2i", 0.0131, 0.4857, 0.3012], ["O", "2i", 0.2413, 0.1496, 0.0079], ["O", "2i", 0.3831, 0.6089, 0.8469], ["O", "2i", 0.4334, 0.7378, 0.3848], ["F", "2i", 0.1637, 0.0681, 0.6465]], "relaxed_in": "r²SCAN+rVV10", "starting_structure": "a calculated one from the Alexandria database"}, "ground_state": {"method": "r²SCAN+rVV10", "program": "dft", "energy_above_hull_meV_per_atom": 94}, "notes_on_the_results": {"notes": ["By their coarse meshes of k-points, the list's energies can be several meV off.", "The crystal's relaxation began in space group C2/m with 14 atoms in the primitive cell, and didn't keep that symmetry.", "Spins are opposed in all of the Ag–Ag pairs at 3.28 Å and in none at 3.82 Å. The spins form alternating (1 1 −1) layers, 3.0 Å apart.", "This is the lowest state found from 35 collinear starts. The list's distances and energies, per Ag, are from rougher runs with fewer k-points, on one structure close to the final one. With the two compared states relaxed and with the full k-points, this state lies 14.5 meV per Ag below parallel spins. The list leaves out further states.", "Parallel spins end 162 meV per Ag lower from a later start than from their first one, which may come from another structure, other moments or another filling of the orbitals."]}}